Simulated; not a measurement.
{"property": "migration barrier of a dopant or an impurity", "host": "GeO2", "host_structure": "rutile", "guest": "Cl", "defect": "interstitial Cl", "charge": 1, "unpaired_electrons": 0, "choice_of_charge": "A rough first look in r²SCAN tried the charges +1 and −1. This one was taken as the lowest of those over part of the gap. It needn't be the stable one at a given Fermi level.", "definition": "The highest point of the lowest path that was found on which the guest can travel without end in at least one direction, counted from the defect's lowest form (a form is a relaxed local minimum), at a fixed charge and spin. As for diffusion in equilibrium, the path needn't pass through that form, though a guest that starts there has to get out of it first. The guest may take a host atom's site while that atom stays beside it (within 3.3 Å for the lowest form, unless the path has a lower one, and about 4.7 Å on the way, or 0.3 Å more in the larger cell). It leaves out the energy to form the defect, and any trapping at others.", "method": "Plane-wave PAW DFT in our DFT code, on the host's r²SCAN lattice, with the supercell fixed and all atoms free. Forms were relaxed from many starts and joined by climbing-image elastic bands, in r²SCAN at 420 eV, in 96 sites with one mean-value k-point. The search then went on from its low forms and hops in 288 sites with one mean-value k-point. In all it took 138 relaxations and 118 bands in r²SCAN. r²SCAN's barrier is from single points on the deciding structures, at 520 eV with 2×2×2 k-points. HSE06's adds to each of those the change from r²SCAN to HSE06 in the 96-site cell, where both relaxed the forms and the bands. HSE06 had no search of its own. The barrier has no spin polarisation. Single points at 420 eV, with the searches' k-points, then tested the lowest form and the highest saddle against r²SCAN's triplet and, if that lay under 2.5 eV above, against a start with opposite spins. Warnings about magnetism can come from those. A charged cell has a uniform background, and no correction, which would nearly cancel in a barrier. There is no zero-point, thermal, spin–orbit or added dispersion term.", "known_errors": "Against measured barriers of interstitials, r²SCAN missed 13 in covalent semiconductors, mostly silicon, by 0.11 eV on average (at worst 0.75 too low); 5 of H, Li and He in TiO₂, SnO₂ and In₂O₃ by 0.42 eV on average (at worst 1.15 too low); and 10 loosely measured ones, most in nitrides, by 0.43 eV on average (at worst 1.15 too low). HSE06 did about as well. None was of a halogen or in HfO₂, ZrO₂ or Al₂O₃, and a measured barrier can include trapping or be along a harder direction. The search can miss a lower form or path. A second one, with other random starts and twice the effort, moved 3 of 97 barriers by over 0.1 eV. VASP, on the same structures, came within 0.02 eV of 18 r²SCAN barriers of closed-shell defects in hosts with a gap, on average, and 0.11 at worst.", "migration_barrier_eV": {"r2SCAN": 0.83, "HSE06": 0.93}, "r2SCAN_barrier_is_for_travel": "along [0 0 1]", "directions": {"about": "These are r²SCAN's as relaxed, and those by extent count from form A. Directions and planes are in the conventional cell, and stand for their equivalents, which together may span more dimensions than one path does. All but the lowest had a lighter search, and so are upper bounds.", "r2SCAN_barriers_by_extent_of_travel_eV": {"along [0 0 1]": 0.83, "in all three dimensions": 1.27}, "if_it_never_rests_on_a_host_site": {"r2SCAN_barrier_eV": 0.4, "from_a_form_whose_r2SCAN_energy_is_eV": 0.43, "which_is": "Cl between the sites. Nearest to the guest are 2 O at 1.77 to 1.80 Å."}}, "path": {"about": "Structures and energies here are r²SCAN's as relaxed, before the final single points, and energies count from form A. A letter stands for all of a form's copies by symmetry, and a hop may be taken either way. Up to five of the lowest forms are listed, with those on the path. Other atoms than those named may lie well off their sites.", "forms": {"A": {"r2SCAN_energy_eV": 0.0, "is": "Cl on a site of O, with a displaced O atom 2.7 Å from it. Nearest to the guest are 3 Ge at 2.21 to 2.24 Å and 6 O at 2.62 to 2.75 Å."}, "B": {"r2SCAN_energy_eV": 0.14, "is": "Cl on a site of O, with a displaced O atom 2.9 Å from it. Nearest to the guest are 3 Ge at 2.21 to 2.23 Å and 6 O at 2.58 to 2.70 Å."}, "C": {"r2SCAN_energy_eV": 0.3, "is": "Cl on a site of O, with a displaced O atom 2.8 Å from it. Nearest to the guest are 3 Ge at 2.18 to 2.23 Å and 5 O at 2.61 to 2.69 Å."}, "D": {"r2SCAN_energy_eV": 0.31, "is": "Cl 0.3 Å from a site of O, with a displaced O atom 2.5 Å from it. Nearest to the guest are 3 Ge at 2.19 to 2.25 Å and 6 O at 2.53 to 2.62 Å."}, "E": {"r2SCAN_energy_eV": 0.35, "is": "Cl on a site of O, with a displaced O atom 2.5 Å from it. Nearest to the guest are 3 Ge at 2.14 to 2.27 Å and 2 O at 2.50 to 2.61 Å."}, "F": {"r2SCAN_energy_eV": 0.43, "is": "Cl between the sites. Nearest to the guest are 2 O at 1.77 to 1.80 Å."}, "G": {"r2SCAN_energy_eV": 0.44, "is": "Cl between the sites. Nearest to the guest are 2 O at 1.76 to 1.81 Å and 1 Ge at 2.08 Å."}, "H": {"r2SCAN_energy_eV": 0.61, "is": "Cl between the sites. Nearest to the guest are 1 O at 1.67 Å and 1 O at 2.06 Å."}, "I": {"r2SCAN_energy_eV": 0.73, "is": "Cl 0.7 Å from a site of O, with a displaced O atom 1.6 Å from it. Nearest to the guest are 1 O at 1.61 Å."}}, "hops": [{"hop": 1, "between": ["I", "F"], "largest_moves": "Cl by 0.9 Å and Ge by 0.8 Å", "r2SCAN_energies_along_it_eV": [0.73, 0.8, 0.55, 0.46, 0.43]}, {"hop": 2, "between": ["G", "I"], "largest_moves": "Cl by 0.8 Å and O by 0.7 Å", "r2SCAN_energies_along_it_eV": [0.44, 0.52, 0.73, 0.83, 0.73], "is_the_highest": true}, {"hop": 3, "between": ["H", "G"], "largest_moves": "Cl by 0.9 Å", "r2SCAN_energies_along_it_eV": [0.61, 0.76, 0.65, 0.49, 0.44]}, {"hop": 4, "between": ["F", "I"], "largest_moves": "Cl by 0.9 Å and Ge by 0.8 Å", "r2SCAN_energies_along_it_eV": [0.43, 0.46, 0.56, 0.83, 0.73]}], "a_sequence_of_hops_that_repeats": [1, 2, 3, 3, 2, 4], "at_the_highest_saddle": "Nearest to the guest are 1 O at 1.64 Å and 1 Ge at 2.10 Å.", "r2SCAN_top_of_the_lowest_path_found_that_passes_through_A_as_relaxed_eV": 1.27}, "r2SCAN_as_relaxed_by_sites_in_the_supercell_eV": {"96": 0.78, "288": 0.83, "96, for the larger cell's form and saddle": 0.78}, "structures": {"about": "The cells are the host's r²SCAN ones. The atoms are those within 4.5 Å of the guest, in Å from it, as r²SCAN relaxed them. The saddle needn't lie beside the lowest form.", "space_group": "P4_2/mnm (136)", "conventional_cell_ang": [[4.41, 0.0, 0.0], [0.0, 4.41, 0.0], [0.0, 0.0, 2.87]], "supercell_ang": [[8.821, 8.821, 8.609], [8.821, -8.821, -8.609], [-8.821, 8.821, -8.609]], "lowest_form": ["Cl 0.00 0.00 0.00", "Ge 1.00 -1.05 -1.67", "Ge -1.57 1.58 -0.11", "Ge 1.17 -1.28 1.41", "O 1.82 -1.88 -0.16", "O 0.16 0.82 2.53", "O -2.26 0.58 1.33", "O 2.31 0.28 1.36", "O -2.21 0.50 -1.53", "O -0.53 2.22 -1.54", "O 2.26 0.37 -1.55", "O -0.35 -2.42 1.32", "O -0.41 -2.31 -1.55", "O 0.05 -0.54 2.76", "O -0.71 2.50 1.25", "O 0.05 -0.09 -2.97", "O 1.70 2.59 -0.09", "O -2.60 -1.74 -0.10", "Ge 3.10 1.25 -0.10", "Ge -1.30 -3.18 -0.11", "Ge -1.47 1.53 2.76", "Ge -1.32 1.29 -2.97", "Ge -3.50 -0.90 1.33", "Ge 0.87 3.55 1.32", "Ge 0.90 3.51 -1.54", "Ge -3.51 -0.92 -1.53", "O 1.90 -1.94 2.88", "O -2.85 2.76 -0.12", "O 1.78 -1.82 -3.06", "O -2.61 -1.76 2.74", "O 1.74 2.68 2.74", "O 1.73 2.61 -2.96", "Ge 3.08 1.27 2.76", "O -2.63 -1.76 -2.96", "O -4.37 -0.06 -0.11", "Ge -1.30 -3.18 2.77", "O 0.08 4.44 -0.14", "O 4.45 -0.09 -0.11", "Ge 3.10 1.28 -2.98"], "highest_saddle": ["Cl 0.00 0.00 0.00", "O -1.38 0.40 0.79", "Ge 0.68 1.93 0.48", "O 1.60 0.71 -1.17", "Ge -1.91 -0.84 -1.17", "O -0.44 -2.16 -1.08", "O 1.48 0.78 1.88", "O 1.92 -1.60 0.37", "O -0.88 0.12 -2.49", "O -0.25 2.43 -1.04", "O -0.37 -2.04 1.81", "Ge -1.86 -0.83 1.96", "Ge 0.56 1.51 -2.49", "Ge 0.50 -2.96 0.38", "O -2.58 -1.62 0.38", "Ge 2.82 -0.73 -1.08", "O -0.29 2.45 1.88", "O -3.08 0.60 -1.05", "Ge 2.75 -0.69 1.82", "O -0.86 0.13 3.30", "O 1.87 -1.57 -2.48", "O 2.03 2.98 0.39", "O 3.61 0.15 0.39", "Ge 0.53 1.48 3.30", "O -3.23 0.56 1.91", "O -2.54 2.82 0.41", "Ge 0.51 -2.93 -2.49", "O -2.62 -1.61 -2.58", "O 1.85 -1.53 3.24", "O 1.36 -3.77 -1.05", "O 1.38 0.64 -3.92", "Ge -1.71 3.72 -1.04", "Ge -3.93 1.49 0.42", "O 1.89 2.89 -2.47", "Ge -1.68 -0.69 -3.95", "O -0.85 -4.28 0.40", "Ge 0.51 -2.90 3.26", "O 1.36 -3.76 1.83", "O -0.34 -2.05 -3.92", "O 3.66 0.10 -2.52"]}, "warnings_in_any_run_including_those_set_aside": {"cutoff_below_recommended": "The cutoff of 420 eV is below the recommended 500 eV.", "neb_end_point": "The first end point is at least 0.141 eV higher than another geometry on the same side of the energy maximum, so the barrier from this end point is underestimated.", "lost_moment": "An atom or the cell lost its initial magnetic moment."}, "run_times": ["a first look at one charge, with several r²SCAN relaxations side by side, in our DFT code (97 atoms): 193 s on 16 vCPUs (AMD EPYC).", "a stretch of the search, which is many r²SCAN relaxations and elastic bands, in our DFT code, 4 runs (97 to 289 atoms): 2,713 to 6,342 s each on 16 vCPUs (AMD EPYC).", "r²SCAN single point, in our DFT code, 2 runs (97 atoms): 17 to 19 s each on 16 vCPUs (AMD EPYC).", "r²SCAN single point, at the higher cutoff and on the finer mesh, in our DFT code, 4 runs (289 atoms): 283 to 410 s each on 16 vCPUs (AMD EPYC).", "relaxations in r²SCAN and then in HSE06, in our DFT code, 2 runs (97 atoms): 93 to 108 s each on 16 vCPUs (AMD EPYC).", "elastic bands in r²SCAN and then in HSE06, with their ends' relaxations, in our DFT code, 2 runs (97 atoms): 444 to 446 s each on 16 vCPUs (AMD EPYC).", "HSE06 single point, in our DFT code (97 atoms): 58 s on 16 vCPUs (AMD EPYC).", "r²SCAN single points that test a closed shell against spin-polarised states, in our DFT code, 3 runs (97 to 289 atoms): 43 to 459 s each on 16 vCPUs (AMD EPYC)."]}